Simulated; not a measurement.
{"formula": "Ba2IrAuC", "space_group": "P4/mmm", "property": "orbital make-up of the electronic states", "method": {"name": "r²SCAN, with Löwdin's projections of the states", "program": "our DFT code", "known_error": "In our tests on 61 crystals, our DFT code and VASP agreed within 0.05 eV on a centre and 1 point on a share nine times in ten, but another choice of orbitals often changes a share by 10 to 60% of itself, and typically moves a centre by 0.1 eV, or by 0.3 for an early metal's d and 0.7 for a metal's p."}, "notes": ["Our DFT code projects the states on free atoms' orbitals, made orthogonal by Löwdin's method, and our own script averages over energy, so counts and shares are approximate.", "A shell's centre is the mean energy of the middle 80% of its filled states, over all its element's atoms, and its marks are the means around their 10% and 90% points. Its count includes its share of the bonds, so a formally empty shell has one too.", "Energies are from the Fermi level, and states are counted down to −12 eV, or −17 for Ba 5p and C 2p. A shell may have gaps between its marks, so its centre is a mean and needn't be a level. Weight in a distant band can pull a mark far out, and the centre too.", "Densities of states are of both spins, and are converged to about 5%, except beside narrow peaks and in dips. Those at the Fermi level are averaged over about 0.1 eV, so beside a steep edge they take in its tail.", "The rest of the states lies in shells that aren't named, such as most elements' outer s, or in no orbital, as between the atoms. Most metals' empty p shells aren't projected on, so their neighbours' counts and shares take in part of that weight.", "The empty d shell of Ba is projected on for the shares, and not for the counts.", "The d shell of Ba is wide enough to take in part of the neighbours' states, so its weight at the Fermi level can be too high.", "These states are calculated without spin–orbit coupling, which would split Au 5d, Ba 5p and Ir 5d."], "structure": {"cell": {"a": 5.837, "c": 3.856}, "sites": [["Ba", "2e", 0, 0.5, 0.5], ["Ir", "1a", 0, 0, 0], ["Au", "1c", 0.5, 0.5, 0], ["C", "1b", 0, 0, 0.5]], "relaxed_in": "r²SCAN", "starting_structure": "a calculated one from the Alexandria database"}, "values": {"filled_shells": {"Ba 5p": {"electrons_per_atom": 6.0, "centre_eV": -13.76, "lower_mark_eV": -14.2, "upper_mark_eV": -13.0}, "Ir 5d": {"electrons_per_atom": 8.0, "centre_eV": -2.43, "lower_mark_eV": -5.2, "upper_mark_eV": -1.4}, "Au 5d": {"electrons_per_atom": 9.9, "centre_eV": -4.35, "lower_mark_eV": -4.6, "upper_mark_eV": -4.1}, "C 2p": {"electrons_per_atom": 3.6, "centre_eV": -3.03, "lower_mark_eV": -6.3, "upper_mark_eV": -0.7}}, "states_at_the_fermi_level_per_eV_per_atom": 0.48, "mean_states_per_eV_per_atom_in_ranges_from_the_fermi_level": {"−1.5 to 0 eV": 0.36, "−0.3 to 0 eV": 0.37, "0 to 0.3 eV": 0.49, "0 to 1.5 eV": 0.5}, "shares_at_the_fermi_level_percent": {"Ba 5d": 53, "C 2p": 15, "Ir 5d": 14, "Au 5d": 1, "the rest": 17}, "states_at_the_fermi_level_per_eV_per_atom_of_its_element": {"Ba 5d": 0.63, "Ir 5d": 0.34, "Au 5d": 0.027, "C 2p": 0.36}}, "ground_state": {"method": "r²SCAN", "program": "our DFT code", "energy_above_hull_meV_per_atom": 42, "magnetic_order": "none"}, "notes_on_the_results": {"notes": ["Within 1.5 eV of the Fermi level the density of states, per eV and atom and averaged over about 0.1 eV, is highest (1.06) at the lower end of that range. Within 1.5 eV of the Fermi level it is lowest (0.24) at −0.55 eV."]}, "run_times": {"this_property": ["Our DFT code, r²SCAN single point with density of states, 2 runs (5 atoms, 324 k-points, 2,057-point k-mesh for the density of states): 44 to 47 s each on 4 vCPUs (Intel Xeon).", "Of these, the runs added for the analysis of the shells (methods run: r²SCAN) used 2.9 vCPU-minutes.", "Of these, the runs added for the analysis of the Fermi level (methods run: r²SCAN) used 3.1 vCPU-minutes.", "A calculation may also rest on runs that weren't added for it."]}}